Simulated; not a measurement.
{"fragment": "H2O", "formula": "H2O", "covered_by": "C6H6*, 2 in the cell, or 1.2 a nm²", "abbreviations": {"C6H6": "benzene, C6H6"}, "face": "Mo(321)", "about": "Part of a network of reactions for the thermal atomic layer deposition of Mo on itself. The slab was cut from the crystal at rev-vdW-DF2's lattice (a = 3.149 Å), and is 8.2 Å thick, with its lowest 45% of atoms held. It has narrow (110) terraces, between close-packed steps. In rev-vdW-DF2's tests of this slab with Cl, CO and an adatom, a finer k-mesh than the energies' moved an energy of adsorption by up to 0.02 eV (0.9%), a wider cell (where the site was the same) by 0.010 eV (0.5%), and more held layers by 0.007 eV (0.4%), where the percentages are of those energies' mean size.", "method": "Plane-wave PAW DFT in our DFT code. rev-vdW-DF2 made the structures and vibrations, from starts that learned potentials proposed, and r²SCAN+rVV10, optB88-vdW and RPBE are single points on those structures. optB88-vdW is close kin to rev-vdW-DF2, so their agreement shows little. RPBE has no dispersion, so it binds large fragments too weakly, to the slab and to each other. A star marks what is adsorbed. Energies are electronic, with no zero-point energy unless they say so. PET-MAD ran with D3 dispersion. The slab is Mo99, with its lowest 45 atoms held, in a cell of 1.67 nm² by 25 Å, with a dipole correction. Its k-mesh is 2×2 shifted for structures and 2×2 shifted for energies, which are extrapolated from a Gaussian smearing of 0.2 eV. Each energy had a search for lower electronic states. rev-vdW-DF2's also tested for a magnet, and the other methods have spin only where it found one. In a bond or a structure the slab's atoms are marked (s) and the layer's (l), and z is from the slab's highest atom under the layer alone. Atoms count as bonded within 1.22 times the sum of their covalent radii plus 0.1 Å, and hollows of different stacking aren't told apart. Wavenumbers are with the slab held still, so by the reduced mass the stretch of a bond to one of its atoms is too low, by up to about half where that atom is much the lighter. The layer is held still too, so the stretch of a heavy atom's bond to one of its light atoms can be several times too low. The layer's copies are spectators, and whatever the equation names is added to them. Every structure has that same count, which stay whole on the slab but are arranged anew, and its energy is taken against the layer alone, as its own search arranged it, which needn't be the lowest way. What is added can squeeze the spectators into the rest of a small cell, which can cost more than on a wide face at this coverage. Only a metal atom that is added, bare or in a complex, may bond to spectators, and not if one of its ligands is their like. Any other bond to one counts as another species, and so as another step. Whether such a layer would form, or last at a process's temperature, isn't tested here.", "the_layer_alone_in_rev-vdW-DF2": {"copies_by_their_bonds": {"C to 1 Mo (×2); C to 2 Mo (×4)": 2}}, "known_errors": ["Against 9 binding energies of H, O and small molecules on Ru, Rh and Ir, derived from measurements, the mean absolute error was 0.33 eV (29% of the mean size) in rev-vdW-DF2, 0.49 (43%) in r²SCAN+rVV10, 0.33 (29%) in optB88-vdW and 0.29 (25%) in RPBE. In rev-vdW-DF2, all of them were too strong. RPBE's error is mostly that of NH₃ and two alkanes, which it binds too weakly or not at all. In rev-vdW-DF2, 7 differences between them of over 0.2 eV (0.61 on average) were 25% off, and 100% had the right sign. So rev-vdW-DF2 missed our pass mark (0.2 eV and 25%, with differences under 50% off and 85% right in sign). Trends between faces are barely tested. No measured case had a halogen, a precursor or a large ligand, or was on Mo or a compound.", "That check is of clean faces. Among spectators only two values were checked, water's binding among O on Ru and CO's barrier to burning among O on Rh (with 0.44 of a layer, against the measured 0.5), and the mean absolute error was 0.18 eV (20% of the mean size) in rev-vdW-DF2, 0.33 (37%) in r²SCAN+rVV10, 0.18 (21%) in optB88-vdW and 0.27 (30%) in RPBE. These are too few for a pass.", "A lower arrangement may exist. A fragment that is no step's reactant has seldom had such a start.", "Of 161 random states and tops on covered faces, a search twice as long from another seed found one lower by over 0.1 eV for 29 (18%), by 1.12 eV at most, and only a higher one for 25. It found one for 1 of the 2 that had none.", "In 14 random cases with no spin in the narrower cells, VASP's r²SCAN+rVV10 gave the saddles' heights over their two ends within 0.008 eV of this program's on average (1.0% of their mean size), and 0.04 eV at worst."], "search": "The learned potential PET-MAD relaxed 65 starts, and then 32 changes to the lowest. Another learned potential relaxed the lowest again. DFT relaxed 4 of the proposed structures.", "reaction": "H2O(g) → H2O*", "its_energy_eV": {"covered": {"rev-vdW-DF2": -0.9, "r²SCAN+rVV10": -0.97, "optB88-vdW": -0.93, "RPBE": -0.51, "range": "0.46 eV, 56% of their mean size (0.07 eV without RPBE)", "signs": "agree"}, "clean": {"rev-vdW-DF2": -0.85, "r²SCAN+rVV10": -0.98, "optB88-vdW": -0.85, "RPBE": -0.47}}, "rise_from_the_clean_face_eV": {"rev-vdW-DF2": -0.04, "r²SCAN+rVV10": 0.01, "optB88-vdW": -0.08, "RPBE": -0.04, "range": "0.09 eV, of values near zero (0.09 eV without RPBE)", "signs": "too near zero to tell"}, "in_rev-vdW-DF2": {"bonded": "O to 1 Mo", "bonded_on_the_clean_face": "O to 1 Mo", "bonds_to_the_slab_Å": {"O1–Mo(s)": [2.31]}, "own_bonds_Å": {"O1–H2": 0.98, "O1–H3": 1.0}, "bader_charge_e": -0.07, "bader_charges_e": {"O1": -1.17, "H2": 0.56, "H3": 0.54}, "work_function_eV": {"the_layer_alone": 3.82, "with_it": 3.81}, "wavenumbers_cm-1": "109 116 230 257 530 626 1527 3219 3524", "to_the_nearest_spectators_Å": ["O1–H(l) 2.61", "H2–H(l) 3.40"], "structure_Å": "O1 0.00 0.00 1.83; H2 0.46 0.87 1.86; H3 -0.86 0.21 1.36; Mo(s) 1.01 -0.97 0.00; H(l) -0.51 -2.46 2.54; H(l) 3.81 0.81 2.43"}, "notes": ["Some of the clean face's values are from a cell of another width."], "run_times": ["a search for a fragment's layers with the learned potential PET-MAD (207 atoms): 6,317 s on 16 vCPUs (AMD EPYC).", "anneals by molecular dynamics, and relaxations with a learned potential, and not DFT (123 atoms): 147 s on one shared H100.", "relaxations with a learned potential, and not DFT, 2 runs (123 to 126 atoms): 2 to 3 s each on one shared H100.", "rev-vdW-DF2 relaxation of a slab in our DFT code, 9 runs (123 to 126 atoms): 201 to 656 s each on 16 vCPUs (AMD EPYC, Intel Xeon).", "rev-vdW-DF2 single point on a slab in our DFT code, with a search for lower electronic states, 4 runs (123 to 126 atoms): 87 to 1,463 s each on 16 vCPUs (AMD EPYC, Intel Xeon).", "a search for a fragment's poses with the learned potential PET-MAD (102 atoms): 138 s on 16 vCPUs (AMD EPYC).", "a search for a fragment's poses among spectators with the learned potential PET-MAD (126 atoms): 656 s on 16 vCPUs (Intel Xeon).", "r²SCAN+rVV10 single point on a slab in our DFT code, with a search for lower electronic states, 2 runs (123 to 126 atoms): 324 to 896 s each on 16 vCPUs (Intel Xeon).", "optB88-vdW single point on a slab in our DFT code, with a search for lower electronic states, 2 runs (123 to 126 atoms): 66 to 144 s each on 16 vCPUs (AMD EPYC, Intel Xeon).", "RPBE single point on a slab in our DFT code, with a search for lower electronic states, 2 runs (123 to 126 atoms): 43 to 147 s each on 16 vCPUs (AMD EPYC, Intel Xeon).", "rev-vdW-DF2 force constants of an adsorbate by finite differences in our DFT code (126 atoms): 627 s on 16 vCPUs (AMD EPYC)."]}